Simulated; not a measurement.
{"formula": "Sr2(O2)Br3", "space_group": "C2/m", "property": "refractive index and optical absorption", "method": {"name": "r²SCAN+rVV10 by independent particles, moved to HSE06's gap, without excitons, local fields, phonons or spin–orbit coupling", "program": "dft", "known_error": "We have no test on magnets, and in our tests on 54 other crystals with direct gaps over 1.2 eV, it missed the refractive index measured below the gap by 3% on average."}, "notes": ["In a magnet one shift for all transitions is crude, and those within an ion's own shell, which colour many such crystals, are missing.", "The onsets share the error of HSE06's gap. We have no test on such magnets, and in our tests on 44 magnetic insulators of 3d metals HSE06 missed the measured gap by 0.7 eV on average.", "The remaining notes are on the crystal's structure and ground state.", "Where the moments lie on non-metals, the gap in r²SCAN+rVV10 can be far narrower than a hybrid functional's.", "r²SCAN+rVV10 can choose the wrong magnetic order, or give one to a crystal that really has none."], "caution": "Some of these results are doubtful; see the notes after them.", "structure": {"cell": {"a": 13.707, "b": 4.519, "c": 5.993, "beta": 89.69}, "sites": [["Sr", "4i", 0.3709, 0, 0.737], ["O", "4g", 0, 0.3517, 0], ["Br", "2c", 0, 0, 0.5], ["Br", "4i", 0.281, 0, 0.2449]], "relaxed_in": "r²SCAN+rVV10", "starting_structure": "a calculated one from the Alexandria database"}, "values": {"refractive_index_at_long_wavelengths": 1.72, "electronic_permittivity": 2.97, "refractive_index_at_589_nm": 1.75, "refractive_index_at_589_nm_by_polarisation": {"at 18° from a": 1.72, "at 18° from c": 1.74, "along b": 1.79}, "birefringence_at_long_wavelengths": 0.064, "birefringence_at_589_nm": 0.073, "abbe_number": 34, "onset_of_direct_absorption_at_1_per_μm_eV": 3.37, "onset_above_band_gap_eV": 0.02, "onset_of_direct_absorption_at_10_per_μm_eV": 7.31, "direct_absorption_at_589_nm_per_μm": 0, "efficiency_of_an_ideal_solar_cell_0.5_μm_thick_by_direct_absorption_percent": 1.1}, "ground_state": {"method": "r²SCAN+rVV10", "program": "dft", "energy_above_hull_meV_per_atom": 55, "magnetic_order": "antiferromagnetic"}, "notes_on_the_results": {"notes": ["Every transition is moved up by 1.57 eV, which makes the least direct gap 3.37 eV, as in HSE06. That is also its band gap, to within 0.02 eV.", "The transition across r²SCAN+rVV10's least direct gap is forbidden or nearly so: its Kane energy 2|p|²/m is under 0.01 eV. No transition at that point up to 3.0 eV higher has a mean Kane energy of 1 eV.", "Some polarisation reaches 1 per μm at 3.37 eV, but from 3.51 to 3.67 eV none does, and only at 4.56 eV do they all. The first polarisation lies along b and the last at 4° from a, 90° apart. In between, the strongest absorption falls back to 0.00 per μm, at 3.60 eV.", "Up to 10 eV, the mean ε₂, smoothed by 0.1 eV, has 5 peaks, of which the lowest in energy and the most prominent are 0.34 at 3.8 eV, 0.34 at 5.3 eV, 2.4 at 7.7 eV and 5.9 at 9.2 eV.", "A weaker band lies below the main absorption, and the onset at 1 per μm may be either's."]}, "run_times": {"this_property": ["HSE06 single point with band energies (14 atoms, 24 k-points, bands at 5 k-points, spin-polarised): 66 s on 16 vCPUs (Intel Xeon).", "r²SCAN+rVV10 single point with independent-particle optics (14 atoms, 96 k-points, 140 bands, k·p interpolation between the k-points, spin-polarised): 71 s on 16 vCPUs (Intel Xeon).", "r²SCAN+rVV10 single point with independent-particle optics (14 atoms, 96 k-points, 1 k-point for the optics, 46 empty bands, spin-polarised): 38 s on 16 vCPUs (Intel Xeon).", "Together these used 47 vCPU-minutes."]}}